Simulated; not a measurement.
{"formula": "Mg6CoMnO8", "space_group": "P4/mmm", "property": "band gap", "method": {"name": "HSE06, without phonons or spin–orbit coupling", "program": "dft", "known_error": "In our tests on 44 magnetic insulators of 3d metals, HSE06 missed the measured gap, mostly an edge of absorption, by 0.7 eV on average, and was usually too wide."}, "notes": ["Excitations within a partly filled d shell can absorb light far below this gap.", "The remaining notes are on the crystal's structure and ground state.", "r²SCAN+U can choose the wrong magnetic order, or give one to a crystal that really has none."], "caution": "The crystal's structure or ground state is in some doubt; see the notes after the results.", "structure": {"cell": {"a": 4.25, "c": 8.493}, "sites": [["Mg", "1a", 0, 0, 0], ["Mg", "1b", 0, 0, 0.5], ["Mg", "4i", 0, 0.5, 0.2472], ["Co", "1c", 0.5, 0.5, 0], ["Mn", "1d", 0.5, 0.5, 0.5], ["O", "2e", 0, 0.5, 0.5], ["O", "2f", 0, 0.5, 0], ["O", "2g", 0, 0, 0.2499], ["O", "2h", 0.5, 0.5, 0.2449]], "relaxed_in": "r²SCAN+U (U = 2.3 eV on Co and 1.7 eV on Mn)", "starting_structure": "a calculated one from the Materials Project"}, "values": {"band_gap_eV": 3.61, "gap_type": null, "least_direct_gap_eV": null, "sizes_of_the_largest_moments_within_atomic_spheres_μB": {"Mn": 4.15, "Co": 2.57}}, "ground_state": {"method": "r²SCAN+U", "program": "dft", "energy_above_hull_meV_per_atom": 16, "band_gap_eV": 2.37, "magnetic_order": "antiferromagnetic"}, "notes_on_the_results": {"notes": ["Whether the gap is direct is left open, since the calculated cell, of 32 atoms, is nearly 16 copies of a smaller one, whose bands it folds together.", "The remaining notes are on the crystal's structure and ground state.", "The lowest calculated mixture of competing phases rests on the fitted energy of Co, with which that metal's compounds are usually off by 0.1 eV for each of its atoms, and seldom by over 0.3. Alloys and other metal-rich compounds of Co are left out in r²SCAN+U, and one of them might lower the mixture."]}, "run_times": {"this_property": ["HSE06 single point with band energies (32 atoms, 24 k-points, bands at 5 k-points, spin-polarised): 69 s on 16 vCPUs (AMD EPYC)."]}}